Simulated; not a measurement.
{"formula": "Pb3(IO3)2Cl4", "space_group": "C2/c", "property": "spin–orbit splittings at the band edges", "method": {"name": "r²SCAN with spin–orbit coupling", "program": "dft", "known_error": "In our tests on 11 semiconductors with no atom heavier than tellurium, r²SCAN's split-off energies were typically 5% under the measured ones (in Carrier and Wei, arXiv:cond-mat/0403409), while its gaps are usually too narrow, and its spin splittings have had only one test against measurement (Sakano et al., arXiv:1205.3005)."}, "notes": ["The bands, and so the gap, were made self-consistent with spin–orbit coupling, with no atom moved.", "The crystal has an inversion, which with time reversal keeps every level twofold, so no band's spins are split.", "Coordinates of k are in the reciprocal axes of the conventional cell.", "The remaining notes are on the crystal's structure and ground state.", "The gap in r²SCAN is typically 20 to 30% too narrow, by our tests.", "With spin–orbit coupling a gap in r²SCAN is usually too narrow, so it needn't be nearer the real one than the gap without."], "caution": "The crystal's structure or ground state is in some doubt; see the notes after the results.", "structure": {"cell": {"a": 15.474, "b": 7.454, "c": 12.037, "beta": 118.14}, "sites": [["Pb", "4e", 0, 0.174, 0.25], ["Pb", "8f", 0.1972, 0.1423, 0.6765], ["I", "8f", 0.0529, 0.2827, 0.9722], ["Cl", "8f", 0.1227, 0.4551, 0.7681], ["Cl", "8f", 0.2055, 0.0469, 0.3931], ["O", "8f", 0.0054, 0.0856, 0.6223], ["O", "8f", 0.0393, 0.3166, 0.4765], ["O", "8f", 0.1494, 0.1827, 0.1147]], "relaxed_in": "r²SCAN", "starting_structure": "a calculated one from the Materials Project"}, "values": {"r²SCAN_gap_without_the_coupling_eV": 3.69, "r²SCAN_gap_with_the_coupling_eV": 3.38, "valence_top_at": "near k = (1, 0.25, 0)", "conduction_bottom_at": "zone-boundary point k = (1, 0, 0)", "valence_spin_splitting_meV": 0, "valence_spin_splitting_coefficient_α_eV_Å": 0, "conduction_spin_splitting_meV": 0, "conduction_spin_splitting_coefficient_α_eV_Å": 0}, "ground_state": {"method": "r²SCAN", "program": "dft", "energy_above_hull_meV_per_atom": 0, "magnetic_order": "none"}, "notes_on_the_results": {"notes": ["Without the coupling, neither edge is a threefold level that lies clear of the other bands, so no split-off energy is given.", "The remaining notes are on the crystal's structure and ground state.", "The ground state's band edges weren't searched for again with spin–orbit coupling, so its gap with that may be too wide."]}, "run_times": {"this_property": ["r²SCAN+SOC single point with band energies (30 atoms, 18 k-points, with a search for the band edges over many further k-points): 34 s on 16 vCPUs (AMD EPYC)."]}}